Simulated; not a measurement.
{"film": "amorphous In–Ga–Zn oxide (In:Ga:Zn = 1:3:2)", "defect": "one added H", "method": "Plane-wave PAW DFT in VASP 6.6.1, with the potentials In_d, Ga_d_GW, Zn, O and H, at 450 eV, in a periodic amorphous cell of about 72 metal atoms, made self-consistent at the one k-point (¼, ¼, ¼). Each run begins with a rough one in PBEsol, which in a charged cell gives a BRMIX warning, as it starts from neutral atoms. Every run is a single point at a structure that r²SCAN relaxed in our DFT code, in a cell that a learned potential had quenched. A defect's structure is a minimum from a search about one site. It needn't be the lowest there, nor its charge the stable one. The cell has one defect for about 100 O, and a uniform background cancels any charge. Its O are matched to the perfect film's by the least movement, which also names any vacant site, and a distance from the defect is from the nearest of that site and its H. r²SCAN and LAK are meta-GGAs, and HSE06 is a screened hybrid. A quadrupole coupling, as NMR sees it, is C_Q = eQV_zz/h, where V_zz is the largest principal value in size of the electric field gradient at the nucleus, with the atoms at rest and no spin. η is that tensor's asymmetry, from 0 to 1, and near 1 the sign of C_Q means little. Q is 2.85783 for ²H, −25.58 for ¹⁷O, 772 for ¹¹⁵In, 107 for ⁷¹Ga and 122 for ⁶⁷Zn, in mb (Pyykkö, Mol. Phys. 116, 1328, 2018), the last good to 8%. The cores are frozen, so their polarisation is left out. The atoms described are any H, any hydroxyl's O, the nearest metal to any H on metal and, where electrons are trapped, the nearby metal or pair of metals whose spheres gain most s electrons in r²SCAN. Beside an H, those must also match the metals that hold the electrons in our DFT code. If that leaves no O or no metal, the most changed one is added, which is that within 4 Å whose 1s level the defect moves most, up or down. In, Ga and Zn count as bonded to O within 2.65, 2.35 and 2.5 Å, and to H within 2.45, 2.2 and 2.25, and H to O within 1.3.", "film's_making": "The film is modelled by 8 cubic, periodic and stoichiometric cells of 168 atoms, with no surface and no hydrogen of their own. A learned potential cooled each from a melt, at 10 K/ps from 1,900 to 700 K, at no pressure. r²SCAN relaxed the cells to zero pressure, though a cube keeps a shear stress of about 1 GPa, and aged them: it put a vacancy (neutral, and +2) or a proton at each O, or a hydride beside each metal atom, relaxed, undid that and relaxed again, and kept any form that was over 0.04 eV lower with no O–O or metal–metal bond. A wider search can still find lower ones. A sputtered or ALD film isn't made so, and its structure may differ.", "known_errors": "Against PySCF's r²SCAN with all electrons in 11 small molecules, the gradients at In, Ga and Zn were on average 10 to 12% too small with the usual potentials, and 2 to 4% with semicore ones, which free the next s and p shells. With either they were about 4% too small at O, and 3% too large at H. In four cells of amorphous InGaZnO₄, semicore potentials raised In's by 10%, Ga's by 9% and Zn's by 4%. No value here is corrected for that. In five defects' cells with the usual potentials, a cutoff of 600 eV or four k-points moved an element's in r²SCAN by under 1% on average. No larger cell was tried, and no second code has repeated a film.", "lab_check": "Against seven measured couplings of Zn, Ga and O in crystalline oxides and hydroxides, r²SCAN's median miss was 20%, which misses our bar of 15%, LAK's 20% and HSE06's 18%. r²SCAN's were 20 to 26% too small at three Ga, 43% at the one Zn, and up to 17% too large at three O. With semicore potentials, which we tried afterwards, its median miss was 18%. We found none at In or H, or in a film.", "series": "Quadrupole couplings: added H atoms in amorphous In–Ga–Zn oxide (In:Ga:Zn = 1:3:2)", "cell": {"name": "cell 7, site 104", "atoms_with_no_defect": "In12 Ga36 Zn24 O96", "side_Å": 12.93, "film's_density_g/cm³": 5.48}, "charge": "−1", "hydrogen_is": "H on metal", "atoms_within_4_Å_of_the_defect_or_described_below,_by_their_numbers_in_this_cell,_xyz_in_Å": "H 168: 0.00 0.00 0.00; Ga 32: 1.08 0.64 -1.22; Zn 65: 0.55 -1.68 0.35; O 72: 1.46 -1.27 -1.50; O 104: -0.32 1.51 -2.12; O 91: 1.95 1.75 -0.03; O 154: 1.50 -1.13 2.03; Zn 56: -2.10 1.26 -1.34; O 157: -1.19 -2.54 0.25; In 11: 2.26 0.76 1.67; O 85: -1.18 0.38 2.71; O 117: -3.01 -0.32 -0.75; Ga 46: -2.21 -1.87 -1.19; O 103: -2.05 2.44 0.34; Ga 26: -2.11 1.82 2.10; Ga 43: 0.43 -2.04 -2.84; O 96: -1.35 -1.82 -2.82; O 138: 2.32 1.15 -2.59; Zn 55: 0.48 -0.10 3.71; O 110: 2.03 -3.27 0.09", "about_this_form": ["This form came from a search for H on metal, which usually isn't the lowest at this charge: in r²SCAN a hydroxyl beside a metal–metal bond is often lower."], "nuclei": [{"nucleus": "²H of atom 168", "is": "an H on metal", "neighbours_(and_how_many_O_each_metal_has)": "Ga at 1.75 Å (4 O), Zn at 1.81 Å (4 O); nearest O at 2.45 and 2.62 Å", "C_Q_MHz": {"r²SCAN": 0.033, "LAK": 0.035, "HSE06": 0.035}, "η": {"r²SCAN": 0.81, "LAK": 0.78, "HSE06": 0.81}}, {"nucleus": "¹⁷O of atom 138", "is": "the most changed O within 4 Å", "neighbours_(and_how_many_O_each_metal_has)": "Ga at 1.91 Å (5 O), Ga at 1.92 Å (4 O), Zn at 1.97 Å (4 O), Ga at 2.28 Å (5 O)", "from_the_defect_Å": 3.67, "in_the_perfect_film": "Ga at 1.84 Å (4 O), Ga at 1.90 Å (5 O), Zn at 2.00 Å (4 O)", "moved_from_there_Å": 0.31, "in_the_perfect_film_in_r²SCAN": {"C_Q_MHz": 4.09, "η": 0.78}, "C_Q_MHz": {"r²SCAN": 3.5, "LAK": 3.3, "HSE06": 3.6}, "η": {"r²SCAN": 0.94, "LAK": 0.99, "HSE06": 0.94}}, {"nucleus": "⁷¹Ga of atom 32", "is": "the nearest metal to an H on metal", "neighbours": "O at 1.85, 1.87, 1.92 and 1.97 Å; H at 1.75 Å; nearest metal Zn at 2.86 Å", "from_the_defect_Å": 1.75, "in_the_perfect_film": "O at 1.80, 1.83, 1.84 and 1.85 Å; nearest metal Ga at 2.85 Å", "moved_from_there_Å": 0.21, "in_the_perfect_film_in_r²SCAN": {"C_Q_MHz": -9.0, "η": 0.66}, "C_Q_MHz": {"r²SCAN": 7.0, "LAK": 7.2, "HSE06": 7.2}, "η": {"r²SCAN": 0.44, "LAK": 0.49, "HSE06": 0.43}}], "other_atoms_within_4_Å": {"columns": "the atom (and its neighbours), its distance from the defect in Å, C_Q in MHz in the perfect film in r²SCAN, the same here in r²SCAN, LAK and HSE06, and η here in r²SCAN", "rows": ["Zn 65 (4 O and 1 H, was 4 O) 1.81 22.6 -9.1 -9.2 -9.4 0.10", "O 72 (Ga3Zn, was Ga2Zn) 2.45 5.12 3.64 3.53 3.73 0.42", "O 104 (Ga2Zn) 2.62 5.46 4.71 4.30 4.96 0.43", "O 91 (InGaZn) 2.62 5.37 5.41 4.96 5.66 0.26", "O 154 (InZn3, was InZn2) 2.77 -3.47 -2.79 -2.64 -2.97 0.74", "Zn 56 (4 O) 2.79 -15.4 -16.4 -16.7 -17.2 0.41", "O 157 (Ga2Zn) 2.82 4.27 4.45 4.11 4.67 0.30", "In 11 (4 O) 2.91 106 -214 -212 -228 0.44", "O 85 (InGaZn) 2.98 4.76 5.28 4.89 5.49 0.84", "O 117 (GaZn2) 3.11 5.26 5.29 4.80 5.51 0.12", "Ga 46 (4 O) 3.13 -19.6 -17.5 -17.5 -18.2 0.35", "O 103 (Ga2Zn) 3.21 4.99 4.91 -4.63 5.12 1.00", "Ga 26 (4 O) 3.49 -13.7 -14.9 -14.9 -15.6 0.81", "Ga 43 (4 O) 3.52 -6.9 -13.4 -13.3 -14.1 0.39", "O 96 (Ga2Zn) 3.62 3.94 4.18 3.88 4.31 0.55", "Zn 55 (5 O, was 4 O) 3.75 39.7 22.8 23.3 22.9 0.15", "O 110 (InGaZn2) 3.85 3.34 3.67 3.52 3.77 0.67"]}, "run_times": ["r²SCAN ground state, with core levels and field gradients, in VASP, 2 runs (168 to 169 atoms): 479 to 778 s each on 16 vCPUs (AMD EPYC, Intel Xeon).", "LAK ground state, with core levels and field gradients, in VASP (169 atoms): 718 s on 16 vCPUs (Intel Xeon).", "HSE06 ground state, with core levels and field gradients, in VASP (169 atoms): 3,585 s on 16 vCPUs (Intel Xeon)."]}